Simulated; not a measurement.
{"formula": "LaYZn2Ge2", "space_group": "P6_3/mmc", "property": "relaxed structure and formation energy", "method": {"name": "r²SCAN", "program": "dft", "known_error": "On alloys and other crystals with few anions or none in our tests, it missed measured formation enthalpies by 0.05 eV per atom and volumes by 1.5% on average. Its competing phases and elements may have used any of our builds. Put on one zero, their energies agreed within 0.13 meV per atom in nine of ten, but about one magnetic run in fifty ended in another state."}, "notes": ["A learned potential took the relaxation's first steps, and DFT finished it. No distortion of lower symmetry was looked for, except any that an order of spins or orbitals brings, so the crystal may be unstable against one.", "The hull is built from a list of measured and predicted phases of these elements, in the same method. Most of those were relaxed by a learned potential and then loosely by DFT, which in a few left the potential's cell as it was.", "In our tests the cohesive energies of 22 transition metals missed by 0.4 eV per atom on average, and a compound carries its elements' errors in proportion.", "The states at the Fermi level are averaged over about 0.1 eV.", "Our list of phases has no other structure of this formula, so none was compared."], "structure": {"cell": {"a": 4.26, "c": 16.469}, "sites": [["La", "2a", 0, 0, 0], ["Y", "2b", 0, 0, 0.25], ["Zn", "4f", "1/3", "2/3", 0.1542], ["Ge", "4f", "1/3", "2/3", 0.6203]], "relaxed_in": "r²SCAN", "before_relaxation": {"source": "a calculated one from the Open Quantum Materials Database", "space_group": "P6_3/mmc", "cell": {"a": 4.298, "c": 16.343}, "sites": [["La", "2a", 0, 0, 0], ["Y", "2b", 0, 0, 0.25], ["Zn", "4f", "1/3", "2/3", 0.1534], ["Ge", "4f", "1/3", "2/3", 0.6194]]}}, "values": {"formation_energy_eV_per_atom": -0.805, "energy_above_hull_meV_per_atom": 0, "cohesive_energy_eV_per_atom": 3.93, "band_gap_eV": 0.0, "states_at_fermi_level_per_eV_per_atom": 0.17, "unenhanced_sommerfeld_coefficient_mJ_per_K2_per_mol_of_atoms": 0.41, "density_g_per_cm3": 6.46, "volume_Å3_per_atom": 21.57, "magnetic_order": "none", "dimensions_of_bonding": 3, "is_polar": false, "nearest_neighbours_Å": {"Zn–Ge": 2.52, "Y–Zn": 2.92, "La–Ge": 3.16}, "neighbours": {"La": "6 Ge at 3.16 Å and 6 Zn at 3.54 Å", "Y": "6 Zn at 2.92 Å and 6 Ge at 3.26 Å", "Zn": "3 Ge at 2.52 Å, 3 Y at 2.92 Å, 1 Zn at 3.16 Å and 3 La at 3.54 Å", "Ge": "3 Zn at 2.52 Å, 3 La at 3.16 Å and 3 Y at 3.26 Å"}, "lowest_mixture_of_other_formulas": [{"formula": "LaZnGe", "space_group": "P6_3/mmc", "share_of_atoms": 0.5, "formation_energy_eV_per_atom": -0.802, "structure_is_by_analogy": true}, {"formula": "YZnGe", "space_group": "P6_3/mmc", "share_of_atoms": 0.5, "formation_energy_eV_per_atom": -0.776, "structure_is_from": "the Materials Project"}], "energy_above_that_mixture_meV_per_atom": -16}, "notes_on_the_results": {"notes": ["The formation energy is relative to double hcp La, hcp Y (ferromagnetic in r²SCAN, unlike the real metal; the moments lower that metal by about 40 meV per Y atom), hcp Zn and diamond Ge.", "The relaxed crystal is itself among the listed phases, one from OQMD.", "No lower state came from starting with parallel spins.", "Its electrons could fill whole bands, but these overlap the next by at least 1.06 eV."]}, "run_times": {"relaxation_and_ground_state": ["The learned potential PET-MAD, first guess at the structure, which DFT may not use (12 atoms): 12 s on 4 vCPUs (Intel Xeon).", "r²SCAN single point, 5 runs (12 atoms): from 9 s (192 k-points, light settings) to 19 s (192 k-points, spin-polarised, light settings) on 4 vCPUs (AMD EPYC), summing to 82 s.", "r²SCAN relaxation (12 atoms, 243 k-points, 5 steps): 9 s on 16 vCPUs (AMD EPYC).", "r²SCAN single point with band energies (12 atoms, 243 k-points, bands at 96 k-points): 10 s on 16 vCPUs (AMD EPYC).", "Together these used 11 vCPU-minutes."]}}